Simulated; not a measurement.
{"formula": "TeO2", "space_group": "P4_12_12", "property": "the gap in a hybrid that is tuned to an exact condition in this crystal", "method": {"name": "an optimally tuned hybrid, starting from the crystal as relaxed in r²SCAN", "program": "Our DFT code; Quantum ESPRESSO 7.5 and the patched development version 8.0dev_s227 for the tuning; Wannier90 4.0.3", "run_in": "an optimally tuned hybrid with spin–orbit coupling", "in_general": "It is a PBE-based variant of Wing et al.'s hybrid (arXiv:2012.03278). Exact exchange has a share 1/ε∞ at long range. At short range it is tuned until removing an electron from a valence Wannier function costs its level's depth. Elements beyond Ni bring spin–orbit coupling. On 16 simple solids' measured cells, ours missed measured gaps by 0.13 eV on average, 0.4 at worst, allowing for omitted zero-point motion. Quantum ESPRESSO gives the energies, Wannier90 the function, pydefect the images' term and our DFT code the bands. Our own scripts find the share and the function's level and spread, and take spin–orbit coupling and off-mesh edges from a simpler hybrid.", "caveats": ["With r²SCAN's permittivity in place of a hybrid's, this version's gaps lay 0.1 eV under the published method's on average in 16 solids, and 0.3 eV under at most."]}, "notes": ["The crystal as relaxed in r²SCAN was calculated, with no atom moved, in a hybrid based on PBE whose share of exact exchange changes smoothly with the distance between electrons, from one value to another, and is half-way at 1.3 Å. That distance, set by a range parameter of 0.2 per bohr, is held fixed. Quantum ESPRESSO and Wannier90 tuned the share, and our DFT code gave the bands."], "caution": "Some of these results are doubtful; see the notes after them.", "values": {"band_gap_by_the_optimally_tuned_hybrid_in_eV": 4.49, "excess_of_the_least_direct_gap_over_the_band_gap_by_the_optimally_tuned_hybrid_in_eV": 0.06, "tuned_share_of_exact_exchange_at_short_range_in_%": 22.8, "spread_of_the_Wannier_function_that_it's_tuned_on_in_Å²": 1.04}, "structure": {"cell": {"a": 4.845, "c": 7.7}, "sites": [["Te", "4a", 0.0299, 0.0299, 0], ["O", "8b", 0.1392, 0.2618, 0.1841]], "relaxed_in": "r²SCAN", "starting_structure": "a measured one from the Crystallography Open Database"}, "notes_on_the_results": {"notes": ["At long range the share is 20.0%, the inverse of the electronic permittivity, which by perturbation theory in r²SCAN is 5.01, the mean of the principal values 4.80, 4.80 and 5.44.", "The share at short range was tuned on a Wannier function of the topmost isolated valence bands (7 per formula unit). Of the functions nearest to O, which make up 60% of the levels near the valence top, it had the highest mean level in a first trial. Its centre is at O, and its spread is 1.04 Å². The functions nearest to Te make up 40%, and tuning on one of them could move the gap by a few tenths of an eV or more.", "In exact theory, taking an electron out of the highest filled level costs just that level's depth. A solid's bands are too spread out to show whether a hybrid obeys this, so it is asked of the function. In a cell of 48 atoms, with 0.46 eV added for the hole's periodic images, taking the electron out cost 0.04 eV more than the depth at a share of 22%, and 0.24 eV less than the depth at a share of 28%. A straight line through those gives the tuned share, 22.8%. An error of a tenth in the images' term would move that by 1.0 points.", "Band gap in the tuned hybrid, with spin–orbit coupling: 4.49 eV, indirect, from a point near k = (0.33, 0, 0) to a point near k = (0.24, 0.24, 0.07). The least direct gap is 4.55 eV, at a point near k = (0.24, 0.24, 0). Without the coupling the band gap is 4.58 eV. Here k is in the reciprocal axes of the conventional cell."]}, "run_times": {"this_calculation": ["Our DFT code, r²SCAN DFPT permittivity and Born charges with their ground state (12 atoms, 75 k-points, 144-point k-mesh for the field's response in a reduced basis): 63 s on 16 vCPUs (Intel Xeon).", "pydefect, image-charge correction: 2 s on 4 vCPUs (AMD EPYC).", "Our DFT code, PBE-based global hybrid single point with band energies (12 atoms, 32 k-points, bands at 2 k-points): 39 s on 16 vCPUs (Intel Xeon).", "Our DFT code, range-separated hybrid single point (12 atoms, 32 k-points): 23 s on 16 vCPUs (Intel Xeon).", "Our DFT code, r²SCAN+SOC single point with band energies (12 atoms, 36 k-points, with a search for the band edges over many further k-points): 2.0 min on 16 vCPUs (AMD EPYC).", "Our DFT code, PBE-based global hybrid+SOC single point with band energies (12 atoms, 32 k-points, bands at 3 k-points): 3.2 min on 16 vCPUs (AMD EPYC)."]}}